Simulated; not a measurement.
{"formula": "OsO4", "space_group": "C2/c", "property": "Bader charges", "method": {"name": "r²SCAN+rVV10, with Bader's analysis of the density", "program": "our DFT code", "known_error": "In our tests on over 100 crystals, our DFT code's and VASP's mean charges of an element differed by 0.01 e in the median, and by about 0.3 e at most, in perchlorates, where our DFT code's match a calculation with all the electrons."}, "notes": ["A Bader charge is not an oxidation state: in a salt it's usually smaller, and in an alloy it also counts how the atoms share the space.", "Our own script averages the atoms' charges, and gives any maximum of the density on a bond between two like atoms of a non-metal or metalloid to those atoms.", "The values leave out spin–orbit coupling.", "The remaining notes are on the crystal's structure and ground state.", "In a crystal of molecules, the gap in r²SCAN+rVV10 was typically 35 to 45% narrower than by G₀W₀ in our tests."], "structure": {"cell": {"a": 9.172, "b": 4.332, "c": 8.329, "beta": 116.58}, "sites": [["Os", "4e", 0, 0.2453, 0.25], ["O", "8f", 0.1186, 0.0182, 0.4267], ["O", "8f", 0.1199, 0.4722, 0.1921]], "relaxed_in": "r²SCAN+rVV10", "starting_structure": "a calculated one from the Materials Project"}, "values": {"mean_charges_e": {"Os": 2.84, "O": -0.71}, "mean_basin_volumes_Å3": {"Os": 11.9, "O": 15.5}}, "ground_state": {"method": "r²SCAN+rVV10", "program": "our DFT code", "energy_above_hull_meV_per_atom": 0, "magnetic_order": "none"}, "run_times": {"this_property": ["Our DFT code, r²SCAN+rVV10 single point with Bader charges (10 atoms, 288 k-points): 5 s on 16 vCPUs (AMD EPYC)."]}}